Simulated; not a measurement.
{"formula": "AgBiS2", "space_group": "R-3m", "property": "refractive index and optical absorption", "method": {"name": "r²SCAN with spin–orbit coupling, by independent particles, with the shift that would give HSE06's gap without the coupling, and without excitons, local fields or phonons", "program": "dft", "known_error": "In our tests it missed 15 measured gaps of compounds of Tl, Pb or Bi by 0.4 eV on average, mostly too low, and eight refractive indices were 4% too high."}, "notes": ["Each transition is smeared by 0.1 eV, which limits how well an onset is placed.", "The remaining notes are on the crystal's structure and ground state.", "A measured crystal that otherwise matches it is reported with a distortion to a lower symmetry, which the calculated one lacks.", "r²SCAN puts Cu's and Ag's filled d levels too high, so such a compound's gap is typically 0.6 to 1.1 eV too narrow, and can close.", "With spin–orbit coupling a gap in r²SCAN is usually too narrow, so it needn't be nearer the real one than the gap without."], "caution": "Some of these results are doubtful; see the notes after them.", "values": {"refractive_index_at_long_wavelengths": 4.09, "electronic_permittivity": 16.7, "refractive_index_at_589_nm": 5.1, "refractive_index_at_589_nm_by_polarisation": {"across c": 5.0, "along c": 5.33}, "birefringence_at_long_wavelengths": 0.264, "birefringence_at_589_nm": 0.327, "abbe_number": null, "onset_of_direct_absorption_at_1_per_μm_eV": 1.38, "onset_above_band_gap_eV": 0.69, "onset_of_direct_absorption_at_10_per_μm_eV": 1.64, "direct_absorption_at_589_nm_per_μm": 34, "efficiency_of_an_ideal_solar_cell_0.5_μm_thick_by_direct_absorption_percent": 12.5}, "structure": {"cell": {"a": 4.027, "c": 19.013}, "sites": [["Ag", "3a", 0, 0, 0], ["Bi", "3b", 0, 0, 0.5], ["S", "6c", 0, 0, 0.2525]], "relaxed_in": "r²SCAN", "starting_structure": "a calculated one from the Materials Project"}, "ground_state": {"method": "r²SCAN", "program": "dft", "energy_above_hull_meV_per_atom": 10, "magnetic_order": "none"}, "notes_on_the_results": {"notes": ["Every transition is moved up by 0.31 eV, which without the coupling would make the least direct gap 1.85 eV, as in HSE06. The coupling narrows r²SCAN's least direct gap by 0.47 eV, to 1.07 eV, which the shift makes 1.38 eV. It narrows r²SCAN's band gap by 0.41 eV, and the same change turns the 1.11 eV in HSE06 into 0.70 eV.", "All polarisations reach 1 per μm together, at 1.38 eV.", "Up to 8 eV, the mean ε₂, smoothed, has peaks of 29 at 2.6 eV, 19 at 3.9 eV and 3.8 at 6.9 eV.", "Light of 589 nm lies above the direct gap, so the index there is the real part of a complex one, which we haven't tested and which can change fast with the wavelength. The mean index doesn't rise from 656 nm to 486, where it is 5.30 and 4.84, so it has no Abbe number.", "Sunlight (AM1.5G) offers 60.8 mA/cm² above the band gap of 0.70 eV, of which a film 500 nm thick on a mirror, with no reflection at its front, absorbs 33.5. With only the radiative loss of a perfect absorber with that gap, a film's efficiency would be 12.5%. That counts only direct absorption. With so indirect a gap a real film also absorbs with a phonon's help, as silicon does, and could be far more efficient.", "Without the coupling, by the same functional and shift, absorption would reach 1 per μm at 1.85 eV, which is 0.74 eV above its band gap of 1.11 eV; the spread between polarisations would be 0.20 eV; at 589 nm the absorption would be 2.1 per μm and the index 5.06; a film's efficiency would be 12.6%.", "The remaining notes are on the crystal's structure and ground state.", "The crystal lies 10 meV per atom above another structure of this formula, one from our own calculations in space group P3_121."]}, "run_times": {"this_property": ["r²SCAN single point (4 atoms, 108 k-points): 2 s on 4 vCPUs (AMD EPYC).", "HSE06 single point with band energies (4 atoms, 196 k-points, bands at 6 k-points): 36 s on 16 vCPUs (AMD EPYC).", "HSE06 single point (4 atoms, 196 k-points): 13 s on 16 vCPUs (AMD EPYC).", "r²SCAN+SOC single point with band energies (4 atoms, 196 k-points, with a search for the band edges): 14 s on 16 vCPUs (AMD EPYC).", "r²SCAN+SOC single point with independent-particle optics (4 atoms, 392 k-points, 10,584-point k-mesh for the optics, 36 empty bands): 4.1 min on 16 vCPUs (AMD EPYC).", "r²SCAN single point with independent-particle optics (4 atoms, 392 k-points, 10,584-point k-mesh for the optics, 18 empty bands): 26 s on 16 vCPUs (AMD EPYC).", "r²SCAN single point with independent-particle optics (4 atoms, 392 k-points, 18 empty bands): 62 s on 4 vCPUs (AMD EPYC).", "Together these used 94 vCPU-minutes."]}}